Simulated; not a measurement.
{"formula": "Cd3SiO5", "space_group": "P4/nmm", "property": "Seebeck coefficient against doping and temperature", "of": {"carriers": "holes"}, "method": {"name": "Boltzmann equation at a constant relaxation time, on r²SCAN's bands with spin–orbit coupling", "program": "The DFT code and BoltzTraP2 26.3.1", "known_error": "In our only tests with gaps over 1 eV in r²SCAN, on three oxides and TiCoSb, whose gaps reach 2.2 eV, it fell short of all 14 measured coefficients, typically by a third."}, "notes": ["BoltzTraP2 interpolated the bands from 108 k-points that symmetry leaves distinct, and misses further points near the edges by about 2 meV.", "Each mass is that of one parabolic band with as many holes and the same conductivity or Seebeck coefficient.", "The values without an axis are for grains of all orientations side by side.", "While one sign of carrier conducts, the coefficient depends on how the relaxation time changes with energy, and not on its length. The second set of values has scattering in proportion to the density of states, which in doped crystals missed measurements by more, nearly always falling short, and sometimes had the wrong sign.", "Doping only moves the Fermi level in the static crystal's bands, which is crude at 10²¹ per cm³. Phonon drag and polarons are left out, and whether the crystal can be so doped or so heated isn't calculated.", "The remaining notes are on the crystal's structure and ground state.", "The gap of an oxide of Zn, Cd, In or tetravalent Sn in r²SCAN is often half the real one."], "caution": "Some of these results are doubtful; see the notes after them.", "values": {"net_doping_per_cm3": [1e+18, 1e+19, 1e+20, 1e+21], "seebeck_coefficient_microvolt_per_K": {"300 K": [680, 483, 295, 144], "600 K": [806, 608, 411, 225], "900 K": [856, 659, 461, 266]}, "seebeck_coefficient_with_scattering_by_density_of_states_microvolt_per_K": {"300 K": [561, 364, 180, 61], "600 K": [702, 504, 310, 145], "900 K": [704, 584, 388, 206]}, "seebeck_coefficient_by_axis_microvolt_per_K": {"a": {"300 K": [676, 479, 291, 139], "600 K": [799, 600, 404, 218], "900 K": [849, 652, 454, 260]}, "c": {"300 K": [695, 498, 310, 160], "600 K": [830, 631, 434, 247], "900 K": [877, 680, 482, 286]}}, "conductivity_over_relaxation_time_1e18_per_ohm_m_s": {"300 K": [0.016, 0.16, 1.6, 14], "600 K": [0.013, 0.13, 1.3, 13], "900 K": [0.012, 0.12, 1.2, 11]}, "conductivity_over_relaxation_time_by_axis_1e18_per_ohm_m_s": {"a": {"300 K": [0.02, 0.2, 1.9, 17], "600 K": [0.015, 0.15, 1.5, 14], "900 K": [0.013, 0.13, 1.3, 12]}, "c": {"300 K": [0.0095, 0.095, 0.94, 9.1], "600 K": [0.0091, 0.091, 0.91, 9.0], "900 K": [0.0088, 0.088, 0.88, 8.8]}}, "undoped_seebeck_coefficient_microvolt_per_K": {"900 K": -649}, "undoped_seebeck_coefficient_with_scattering_by_density_of_states_microvolt_per_K": {"900 K": -836}, "undoped_seebeck_coefficient_by_axis_microvolt_per_K": {"a": {"900 K": -620}, "c": {"900 K": -706}}, "undoped_conductivity_over_relaxation_time_1e18_per_ohm_m_s": {"900 K": 0.00081}, "undoped_conductivity_over_relaxation_time_by_axis_1e18_per_ohm_m_s": {"a": {"900 K": 0.0008}, "c": {"900 K": 0.00081}}, "undoped_carriers_of_each_sign_per_cm3": {"900 K": 7900000000000000.0}, "fermi_level_below_the_valence_band_top_eV": {"300 K": [-0.13, -0.07, 0.0, 0.08], "600 K": [-0.33, -0.22, -0.1, 0.04], "900 K": [-0.57, -0.39, -0.21, -0.02]}, "conductivity_mass_in_electron_masses": {"300 K": [1.7, 1.7, 1.8, 2.0], "600 K": [2.1, 2.1, 2.1, 2.2], "900 K": [2.4, 2.4, 2.4, 2.5]}, "seebeck_mass_in_electron_masses": {"300 K": [4.2, 4.3, 4.5, 5.7], "600 K": [5.6, 5.6, 5.7, 5.9], "900 K": [5.6, 5.6, 5.6, 5.6]}, "highest_power_factor_over_relaxation_time_1e10_W_per_m_K2_s": {"300 K": 30, "600 K": 63, "900 K": 79}, "doping_at_that_power_factor_per_cm3": {"300 K": 1e+21, "600 K": 1e+21, "900 K": 1e+21}, "seebeck_coefficient_at_that_power_factor_microvolt_per_K": {"300 K": 144, "600 K": 225, "900 K": 266}, "gap_of_these_bands_eV": 1.55}, "structure": {"origin_choice": 2, "cell": {"a": 6.827, "c": 4.997}, "sites": [["Cd", "2c", 0.25, 0.25, 0.4647], ["Cd", "4d", 0, 0, 0], ["Si", "2b", 0.75, 0.25, 0.5], ["O", "2c", 0.25, 0.25, 0.8938], ["O", "8i", 0.25, 0.5607, 0.3008]], "relaxed_in": "r²SCAN", "starting_structure": "a calculated one from the Materials Project"}, "ground_state": {"method": "r²SCAN", "program": "dft", "energy_above_hull_meV_per_atom": 1, "magnetic_order": "none"}, "notes_on_the_results": {"notes": ["The bands have a gap of 1.55 eV, against a gap of 1.56 eV without spin–orbit coupling.", "Within 0.3 eV of their top, the valence bands have maxima at Γ (one valley, shared by 2 bands), at A (one valley, shared by 2 bands, 0.05 eV lower), at A (one valley, shared by 2 bands, 0.14 eV lower), at A (one valley, shared by 2 bands, 0.16 eV lower) and further off at other points. Valleys with a barrier of under 15 meV between them count as one.", "At 900 K and light doping, the undoped crystal's own electrons and holes shrink the second set's values, which then hang on the gap.", "The undoped values hang on the gap, and the coefficient above all on the assumption that electrons and holes have the same relaxation time. At 900 K they hold only for a perfect crystal, since a real one's defects can outnumber so few carriers. At 900 K the coefficient can be tens of μV/K off, since the sums count no state over 18 kT from the Fermi level. At 300 and 600 K the gap is too wide for the sums to give them.", "The highest power factor is sought among the dopings of 10¹⁷ to 10²¹ per cm³ that give the coefficient the carriers' own sign, and leave the Fermi level within 0.5 eV of the gap. At 300, 600 and 900 K it is still rising at one of those limits."]}, "run_times": {"this_property": ["r²SCAN+SOC single point with band energies, 3 runs (18 atoms, 48 k-points): from 14 s (bands at 19 k-points) to 34 s (bands at 90 k-points) on 16 vCPUs (AMD EPYC), summing to 64 s.", "BoltzTraP2, band interpolation and Boltzmann transport (18 atoms, 11 bands, 108 irreducible k-points): 4 s on 4 vCPUs (AMD EPYC).", "BoltzTraP2, band interpolation and search for valleys (18 atoms, 11 bands, 108 irreducible k-points): 3 s on 4 vCPUs (AMD EPYC).", "Together these used 18 vCPU-minutes."]}}